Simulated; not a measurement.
{"formula": "Ce3BiO4Cl4", "space_group": "Pmm2", "property": "magnetic ordering temperature, exchange couplings and magnons", "method": {"name": "r²SCAN+U (U = 1 eV on Ce) fit to collinear orders' energies, with a classical Monte Carlo", "program": "The DFT code and UppASD 6.0.2", "known_error": "Our tests had too few crystals with such spins to give its error."}, "notes": ["These values belong to the calculated collinear order, which may well not be the real one, and another order would have others.", "The couplings are from the energies of collinear orders, with the relaxed crystal held. 23 runs were made, in cells of up to 24 atoms. The k-meshes have 24 to 54 points.", "The Curie–Weiss temperature is much rougher than an ordering temperature, and can have the wrong sign where couplings compete.", "With the same couplings, quantum spins S would have mean-field and Curie–Weiss temperatures (S + 1)/S times as large as these classical ones.", "With a U the couplings and magnons may still be too strong. Classical spins order too low, which can hide that in the temperature.", "An element's sites are numbered as they come in the structure.", "The remaining notes are on the crystal's structure and ground state.", "In our tests on UO₂, CeO₂ and CeF₃, the gap in r²SCAN+U was about 1 to 3 eV too narrow (against the measured gaps in Chen and Kaltsoyannis, J. Phys. Chem. C 126, 11426, 2022; Lukens et al., Chemical Science, 2023; and Itoh et al., Journal of Luminescence, 2009).", "With spin–orbit coupling a gap in r²SCAN+U is usually too narrow, so it needn't be nearer the real one than the gap without.", "r²SCAN+U can choose the wrong magnetic order, or give one to a crystal that really has none."], "caution": "The crystal's structure or ground state is in some doubt; see the notes after the results.", "values": {"curie_temperature_K": null}, "structure": {"cell": {"a": 4.022, "b": 8.081, "c": 7.061}, "sites": [["Ce", "1a", 0, 0, 0], ["Ce", "2h", 0.5, 0.2482, 0.3567], ["Bi", "1b", 0, 0.5, 0.0224], ["O", "1c", 0.5, 0, 0.1813], ["O", "1d", 0.5, 0.5, 0.1765], ["O", "2g", 0, 0.2572, 0.1771], ["Cl", "1a", 0, 0, 0.5337], ["Cl", "1b", 0, 0.5, 0.5338], ["Cl", "2h", 0.5, 0.2355, 0.8064]], "relaxed_in": "r²SCAN+U (U = 1 eV on Ce)", "starting_structure": "a calculated one, made by putting other elements into a structure from the Materials Project or the Crystallography Open Database and relaxing it with the learned potential PET-OMat"}, "ground_state": {"method": "r²SCAN+U", "program": "dft", "energy_above_hull_meV_per_atom": 0, "magnetic_order": "ferromagnetic", "kind_of_order_is_decided_in_this_method": false}, "notes_on_the_results": {"notes": ["Because of the f moments of Ce, none of the figures below is given as a value.", "They are fitted to E = −Σ J e·e over pairs of unit vectors, so a positive J favours parallel spins. There are 11 couplings, out to 7.1 Å, which take in those of longer bonds. The fit has no separate term for one bond within that reach, at 6.84 Å, so its coupling is either missing or taken in by others. The fit misses the energies by 0.00 meV per spin, where those energies span 0.44 meV per spin. The spins are Ce1 1.0 and Ce2 1.0 μB, by the orders' net moments. Spin–orbit coupling is left out, and the functional describes the f moments of Ce badly, so what follows may be far from the truth.", "The chief couplings in meV, each with the first atom's number of such neighbours: Ce1–Ce2 +0.12 (4 at 3.80 Å), +0.03 (4 at 5.36 Å), 0.00 (4 at 6.88 Å); Ce2–Ce2 −0.04 (1 at 4.02 Å), −0.01 (2 at 4.02 Å), +0.07 (1 at 4.07 Å), 0.00 (2 at 5.68 Å), 0.00 (2 at 5.72 Å), 0.00 (2 at 7.06 Å); Ce1–Ce1 −0.03 (2 at 4.02 Å), 0.00 (2 at 7.06 Å).", "All of one atom's couplings add up to: Ce1 +0.54, Ce2 +0.30 meV.", "In the model this order is stable against every small turn, so no spiral, canting or other order lies lower.", "In a classical Monte Carlo (UppASD) it orders at 0.93 K, against 1.5 K in mean field. The Curie–Weiss temperature is +1.5 K for these classical spins.", "Magnons, by UppASD's linear spin-wave theory without anisotropy: their band is 1.9 meV wide, and the stiffness D of ħω = Dq² is 1.8 meV Å², the geometric mean of three principal values that run from 1.0 to 2.9. That is an exchange stiffness A of 0.01 pJ/m.", "The remaining notes are on the crystal's structure and ground state.", "The magnetic order is undecided, since the lowest states are too close to rank with confidence.", "The gap depends on the order: in r²SCAN+U and on the same k-points, another state, with opposed spins and no net moment, has a gap that is 0.10 eV wider."]}, "run_times": {"this_property": ["r²SCAN+U single point, 7 runs (24 atoms, spin-polarised): from 24 s to 3.0 min (both of those: 24 k-points) on 16 vCPUs, summing to 6.5 min.", "r²SCAN+U single point, 16 runs (spin-polarised): from 78 s (12 atoms, 54 k-points) to 6.6 min (24 atoms, 24 k-points) on 4 vCPUs, summing to 49 min.", "UppASD, classical Heisenberg Monte Carlo temperature scan with the model's ground state and spin waves (3 spins and 24 couplings per cell, supercells of some thousands of spins): 19 s on 16 vCPUs (AMD EPYC).", "Together these used 5.1 vCPU-hours."]}}